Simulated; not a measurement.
{"series": "XPS lines: La in place of the oxide's cation at the interface, for amorphous HfO₂ between electrodes, by the electrode", "what_changes": "the electrode. The atom with the hole differs too, as each member says", "about": "These values are gathered from the members' own records, and the series may have further members that aren't given here. A pair of members is compared in the methods that have both. The methods disagree on it if two put it in opposite orders, each by more than any stated margin, and it's otherwise too close to tell if one is within that margin. Signs are counted likewise. A percentage is null where the mean size is within the margin. Agreement between methods doesn't show that they're right.", "quantities": [{"quantity": "the change that the defect makes in an atom's O 1s binding energy, in eV", "methods_and_checks": ["XPS binding energies by ΔSCF in VASP 6.6.1, with plane waves to 420 eV and PAW potentials, in the meta-GGA r²SCAN, the meta-GGA LAK and the GGA PBEsol, each self-consistent. A binding energy is the total energy with one core electron taken from one atom, less the ground state's, with the atoms held. The valence electrons relax about the hole. The hole is spherical and has no spin, and the other core electrons are frozen, so there are no multiplets, spin–orbit splittings, satellites or widths. The structures were relaxed beforehand in our DFT code's r²SCAN. The runs have the one k-point (¼, ¼, 0), 0.2 eV of Gaussian smearing and no spin. The electron goes to the Fermi level, so the cell stays neutral. The hole's periodic images are removed by this study's own model of a Gaussian charge between grounded plates, with the oxide's calculated optical permittivity. The metal's electrons screen the hole, partly on its own atom, whose gain is counted in the bands within about 1 eV of the Fermi level. Holes are made only in the metal and within about 5.5 Å of it, since in so small a cell a further one and its images can pull the oxide's conduction band down to the Fermi level. The defect has the lowest form that a search found near its site, from starts that were built by rule or proposed by learned potentials. It's named as it was built, and its bonds show what it became. Only a few of the added and near atoms have a hole. Most near ones were picked for a bond to an added atom or for the largest change of their potential in our DFT code, so they aren't typical. The Fermi level sets its charge. Its own images are removed by that model too, with the static permittivity and a charge that is fitted to the far atoms' levels. Each binding energy is calculated as a difference from the same line in a gas, and put on an absolute scale by the measured O 1s at 539.9 eV in H₂O (as given in Huang, J. Chem. Theory Comput., 20, 7990, 2024). A shift uses no measured value. Against measurements, this study's HSE06 values (r²SCAN's at metals) were off on average by 0.32 eV (28.4%) in 55 shifts of atoms at interfaces or defects (with the right sign in 50 of the 51 of 0.3 eV or more), 0.33 eV (12.1%) in 16 shifts between layers (with the right sign in 16 of the 16 of 0.3 eV or more) and 0.42 eV (42% of a typical shift of 1 eV) in 38 lines counted from another element's or from a metal's Fermi level. Our marks are 25% with nine right signs in ten for each of the first two groups, and 0.5 eV for the third. By those, the first misses. Without GeO₂'s values, whose miss led us to change Ge's PAW file, the first group was 0.29 eV (26.6%) off, and the first misses. 49 more measured values have no calculated one. A measured peak's assignment to a bonding is itself often inferred, and some were measured on another shell, as Ga's and Ge's 3d. Of the shifts in the first two groups, O's 12 were 0.50 eV (32.1%) off. As a test of the frozen core, HSE06's shifts between gas molecules were set against all-electron ΔSCF in PySCF: O 1s was, on average over 15 shifts, 0.02 eV (1%) off. Each value is one atom's, in one small model, and atoms of one bonding differ by a few tenths of an eV in a glass. The core is frozen but for the hole."], "members": [{"member": "TiN(001) with 5.2 more O per nm²: La in place of Hf (built at Hf191), 2.9 Å into the amorphous HfO₂ from the electrode's outer plane at interface 1: O286, bonded to the added La, with bonds to three Hf and one La", "note": "With the defect, O286 lies 1.4 Å from its own site in the clean stack; 9 bonds beyond the defect's own atoms have formed or broken, so the changes include a rearrangement of the stack.", "r²SCAN": 0.63, "LAK": 0.65, "PBEsol": 0.56}, {"member": "Ti₃AlC(001): La in place of Hf (built at Hf170), 2.7 Å into the amorphous HfO₂ from the electrode's outer plane at interface 1: O179, bonded to the added La, with bonds to two Hf, one La and one Ti", "r²SCAN": -0.33, "LAK": -0.34, "PBEsol": -0.32}, {"member": "Ti₃AlC(001): La in place of Hf (built at Hf170), 2.7 Å into the amorphous HfO₂ from the electrode's outer plane at interface 1: O269, bonded to the added La, with bonds to three Hf and one La", "r²SCAN": -0.24, "LAK": -0.26, "PBEsol": -0.22}], "agreement": {"margin": 0.1, "all methods": {"on_each_member's_sign": {"agree": 3, "disagree": 0}, "on_each_pair's_order": {"agree": 2, "disagree": 0, "too_close_to_tell": 1}}, "LAK against r²SCAN": {"on_each_member's_sign": {"agree": 3, "disagree": 0}, "on_each_pair's_order": {"agree": 2, "disagree": 0, "too_close_to_tell": 1}, "mean_difference": -0.00333, "mean_absolute_difference_as_percent_of_the_mean_size": 4.2, "mean_absolute_difference_in_changes_between_members_as_percent_of_their_mean_size": 4.2}, "PBEsol against r²SCAN": {"on_each_member's_sign": {"agree": 3, "disagree": 0}, "on_each_pair's_order": {"agree": 2, "disagree": 0, "too_close_to_tell": 1}, "mean_difference": -0.0133, "mean_absolute_difference_as_percent_of_the_mean_size": 8.3, "mean_absolute_difference_in_changes_between_members_as_percent_of_their_mean_size": 9.4}}}]}